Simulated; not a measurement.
{"formula": "Cu2Au3Al2", "space_group": "Immm", "property": "relaxed structure and formation energy", "method": {"name": "r²SCAN", "program": "our DFT code", "known_error": "On alloys and other crystals with few anions or none in our tests, it missed measured formation enthalpies by 0.05 eV per atom and volumes by 1.5% on average. Its competing phases and elements may have used any of our builds. Put on one zero, their energies agreed within 0.13 meV per atom in nine of ten, but about one magnetic run in fifty ended in another state."}, "notes": ["A learned potential took the relaxation's first steps, and DFT finished it. No distortion of lower symmetry was looked for, except any that an order of spins or orbitals brings, so the crystal may be unstable against one.", "The values with spin–orbit coupling rest on a further run, with no atom moved. All the others leave it out. In our tests on six compounds, our DFT code and VASP differed by 0.01 eV per atom on average in the coupling's effect on the formation energy.", "The hull is built from a list of measured and predicted phases of these elements, in the same method. Most of those were relaxed by a learned potential and then loosely by DFT, which in a few left the potential's cell as it was.", "In our tests the cohesive energies of 22 transition metals missed by 0.4 eV per atom on average, and a compound carries its elements' errors in proportion.", "The states at the Fermi level are averaged over about 0.1 eV.", "A label such as Au1 counts that element's sites, in the structure's order.", "The formation energy is relative to fcc Cu, fcc Au and fcc Al.", "Our list of phases has no other structure of this formula, so none was compared."], "structure": {"cell": {"a": 2.843, "b": 4.199, "c": 17.554}, "sites": [["Cu", "4i", 0, 0, 0.4328], ["Au", "2a", 0, 0, 0], ["Au", "4j", 0.5, 0, 0.3011], ["Al", "4j", 0.5, 0, 0.1412]], "relaxed_in": "r²SCAN", "before_relaxation": {"source": "a calculated one from the Alexandria database", "space_group": "Immm", "cell": {"a": 2.852, "b": 4.253, "c": 17.904}, "sites": [["Cu", "4i", 0, 0, 0.433], ["Au", "2a", 0, 0, 0], ["Au", "4j", 0.5, 0, 0.3015], ["Al", "4j", 0.5, 0, 0.1414]]}}, "values": {"formation_energy_eV_per_atom": -0.19, "energy_above_hull_meV_per_atom": 91, "cohesive_energy_eV_per_atom": 3.8, "band_gap_eV": 0.0, "states_at_fermi_level_per_eV_per_atom": 0.19, "unenhanced_sommerfeld_coefficient_mJ_per_K2_per_mol_of_atoms": 0.46, "density_g_per_cm3": 12.24, "volume_Å3_per_atom": 14.97, "magnetic_order": "none", "formation_energy_with_spin_orbit_eV_per_atom": -0.206, "band_gap_with_spin_orbit_eV": 0.0, "states_at_fermi_level_with_spin_orbit_per_eV_per_atom": 0.2, "dimensions_of_bonding": 3, "is_polar": false, "nearest_neighbours_Å": {"Cu–Cu": 2.36, "Cu–Al": 2.47, "Cu–Au": 2.71}, "neighbours": {"Cu": "3 Cu (1 at 2.36 and 2 at 2.84 Å), 2 Al at 2.47 Å and 6 Au (2 at 2.71 and 4 at 2.80 Å)", "Au1": "8 Cu at 2.80 Å, 2 Au at 2.84 Å and 4 Al at 2.86 Å", "Au2": "2 Cu at 2.71 Å, 5 Al (4 at 2.73 and 1 at 2.81 Å) and 6 Au (2 at 2.84 and 4 at 3.11 Å)", "Al": "2 Cu at 2.47 Å (116° apart), 7 Au (4 at 2.73, 1 at 2.81 and 2 at 2.86 Å) and 2 Al at 2.84 Å"}, "lowest_mixture_of_other_formulas": [{"formula": "Cu2AuAl", "space_group": "Pmmn", "share_of_atoms": 0.49, "formation_energy_eV_per_atom": -0.245, "structure_is_by_analogy": true}, {"formula": "CuAu4Al2", "space_group": "R-3m", "share_of_atoms": 0.286, "formation_energy_eV_per_atom": -0.293, "structure_is_from": "Alexandria"}, {"formula": "Au7Al4", "space_group": "P2_1/m", "share_of_atoms": 0.225, "formation_energy_eV_per_atom": -0.349, "structure_is_from": "our own calculations"}], "energy_above_that_mixture_meV_per_atom": 91}, "notes_on_the_results": {"notes": ["No lower state came from starting with parallel spins."]}, "run_times": {"relaxation_and_ground_state": ["The learned potential PET-MAD, first guess at the structure, which DFT may not use (7 atoms): 11 s on 4 vCPUs (Intel Xeon).", "Our DFT code, r²SCAN single point, 5 runs (7 atoms): from 9 s (80 k-points, spin-polarised) to 26 s (960 k-points) on 4 vCPUs (Intel Xeon), summing to 85 s.", "Our DFT code, r²SCAN relaxation, 2 runs (7 atoms): 5 s (405 k-points, 7 steps) and 13 s (960 k-points, 5 steps) on 16 vCPUs.", "Our DFT code, r²SCAN single point with band energies (7 atoms, 512 k-points, bands at 370 k-points): 6 s on 16 vCPUs (AMD EPYC).", "Our DFT code, r²SCAN single point with density of states (7 atoms, 200 k-points, 1,600-point k-mesh for the density of states): 33 s on 4 vCPUs (Intel Xeon).", "Our DFT code, r²SCAN+SOC single point with density of states (7 atoms, 200 k-points, 1,600-point k-mesh for the density of states): 48 s on 16 vCPUs (Intel Xeon).", "Together these used 28 vCPU-minutes."]}}